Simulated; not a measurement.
{"material": "amorphous Hf₀.₆Tb₀.₄O₁.₈ on monolayer WSe₂", "family": "amorphous insulators on monolayer channels", "design": {"channel": "WSe2", "host": "Hf", "guest": "Tb", "share": 0.4, "nitrogen": 0}, "what": "one periodic stack of amorphous Hf₀.₆Tb₀.₄O₁.₈ and monolayer WSe₂, with two interfaces", "formula": "Hf24Tb16W12H8O76Se24", "method": "A stack is periodic, with one perfect trigonal prismatic sheet of 12 formula units between the two faces of a film of the insulator. The film was melted and quenched alone by the learned potential PET-MAD, with every mass set to 25 u, and four hydrogens on each face, which extra anions balance (two H₂O in an oxide). Restraints kept it within 21 Å, the anions apart, and each hydrogen on an anion near its face. That potential, with D3's dispersion, laid the sheet on the film and set the stack's height. Then r²SCAN+rVV10 relaxed its atoms for up to about eight steps at Γ, and r²SCAN at one other k-point lined up the sheet and the film's middle by the potentials at their atoms. The insulator's edges are medians over 6 cells of the glass alone, which PET-MAD quenched and r²SCAN relaxed. They are from PBE0 with 1/ε∞ of exact exchange, in one snapshot of PET-MAD's zero-point and 300 K vibrations. The sheet is cut from the 2H crystal, as r²SCAN+rVV10 relaxes that. Its edges are the free sheet's in HSE06, each moved as spin–orbit coupling moves r²SCAN's. The code is our DFT code, but for the crystal, the spin–orbit shifts and the glass's ε∞, which are VASP's.", "check_against_measurements": {"summary": "This method failed its check, against 20 barriers for holes by photoemission on MoS₂ and WS₂ of one or more layers. A change of insulator was 1.31 eV off (root mean square), where 0.5 was allowed and predicting no change gives 1.28. The values were 1.0 eV off, and the worst, one each of TiO₂ and ZnO, 2.5 eV. Three changes of channel on silica were 0.95 eV off, against 0.57. Six conduction edges by internal photoemission were from 0.4 eV too low to 1.4 eV too high. These figures are from before hydrogen was tethered to the anions in the melt. The channel's gap, which the barrier for electrons subtracts, is unchecked, as are the density, the permittivity and the bonds.", "properties": {}}, "known_limit": "Where our DFT code holds a lanthanide's 4f shell in the core, it uses pslibrary's PAW files with an added f projector. That projector was set by agreement with VASP, so a repeat in VASP isn't wholly independent.", "caveats": ["The barriers rest on the dipoles of the film's faces, which the potential and the assumed amount of hydrogen set, and the standard errors leave that out. The potential feels no long-range field, and nothing keeps a film unpolarised. So a stack's barriers are for the film's middle, between faces whose own can differ by 2 eV. An insulator that is grown on a sheet may meet it quite differently, and its screening of the sheet's gap isn't included.", "A stack has a gap if r²SCAN gives it over 0.3 eV at its one k-point. The others are averaged in, and the mean is unsound if they are the majority.", "The learned potential treated Tb as Y. DFT has Tb with its 4f shell in the core, so the edges leave out any 4f levels.", "By our own rule, a cell is partly crystallised if its cations' strongest Bragg peak is over half a perfect crystal's. Glassy ones have 0.15 to 0.4 of it, and some lie between.", "The hybrid's gaps of these glasses can miss those of real films by about 2 eV either way. Silica's is 9.9 eV against a measured 8.9 (Afanas'ev and Stesmans, 2000).", "The quick quench leaves defects in some films, such as molecules of water, or silicon with under four anions."], "this_stack": {"electron_barrier_ev": 1.933, "hole_barrier_ev": 2.322, "r2scan_gap_at_one_k_point_ev": 2.235}, "mean_of_all_stacks": {"electron_barrier_ev": 2.242, "hole_barrier_ev": 2.011, "percent_with_a_gap": 100.0}, "partly_crystallised": false, "strongest_bragg_peak_of_the_cations": 0.348, "closest_pair_across_without_hydrogen": {"atoms": "Se–O", "angstrom": 2.98}, "hydrogens_on_no_anion": 0, "oxygens_with_two_or_more_hydrogens": 0, "quench_ps": 13.8, "structure_from_learned_potential": {"lattice_angstrom": [[11.424, 0.0, 0.0], [-5.712, 9.894, 0.0], [0.0, 0.0, 22.252]], "sites_fractional": [["W", 0.202, 0.6738, 0.073], ["Se", 0.8702, 0.3414, 0.9977], ["Se", 0.8708, 0.3427, 0.1474], ["W", 0.3705, 0.0098, 0.074], ["Se", 0.0371, 0.6757, 0.9979], ["Se", 0.0354, 0.6744, 0.1474], ["W", 0.2031, 0.1761, 0.0733], ["Se", 0.871, 0.8442, 0.998], ["Se", 0.8683, 0.8412, 0.1467], ["W", 0.3687, 0.5071, 0.0727], ["Se", 0.0367, 0.1751, 0.9979], ["Se", 0.036, 0.1757, 0.1478], ["W", 0.5377, 0.8423, 0.0729], ["Se", 0.2031, 0.5083, 0.9978], ["Se", 0.2029, 0.5081, 0.1475], ["W", 0.5364, 0.3427, 0.0736], ["Se", 0.2033, 0.0087, 0.9989], ["Se", 0.2028, 0.0091, 0.1475], ["W", 0.7033, 0.6755, 0.0715], ["Se", 0.3697, 0.3406, 0.9989], ["Se", 0.3698, 0.3426, 0.1483], ["W", 0.8695, 0.0097, 0.073], ["Se", 0.5348, 0.6743, 0.9975], ["Se", 0.5376, 0.6744, 0.1462], ["W", 0.7049, 0.1754, 0.0736], ["Se", 0.3701, 0.8429, 0.9997], ["Se", 0.3695, 0.8416, 0.1473], ["W", 0.8701, 0.5082, 0.0723], ["Se", 0.5384, 0.1767, 0.0006], ["Se", 0.5381, 0.1763, 0.1484], ["W", 0.0362, 0.8416, 0.0727], ["Se", 0.7027, 0.5079, 0.9975], ["Se", 0.7047, 0.5105, 0.1472], ["W", 0.0366, 0.3419, 0.0725], ["Se", 0.7031, 0.0087, 0.9981], ["Se", 0.7028, 0.0078, 0.1482], ["Hf", 0.1562, 0.0923, 0.7415], ["Hf", 0.7765, 0.9745, 0.3345], ["O", 0.9838, 0.6744, 0.5547], ["O", 0.3329, 0.3099, 0.5834], ["O", 0.106, 0.8784, 0.4616], ["O", 0.0408, 0.8415, 0.2697], ["O", 0.3904, 0.0594, 0.8776], ["O", 0.8786, 0.2338, 0.6775], ["O", 0.8621, 0.4174, 0.2961], ["Tb", 0.4485, 0.5388, 0.5823], ["O", 0.3308, 0.5584, 0.781], ["O", 0.9665, 0.5242, 0.8363], ["O", 0.0584, 0.2567, 0.5887], ["Hf", 0.6852, 0.203, 0.6732], ["O", 0.7983, 0.4944, 0.4784], ["Hf", 0.9252, 0.9425, 0.4536], ["O", 0.0553, 0.4678, 0.737], ["O", 0.9747, 0.0217, 0.539], ["O", 0.4878, 0.9514, 0.4848], ["Tb", 0.8227, 0.7107, 0.3096], ["Hf", 0.6231, 0.9641, 0.7707], ["O", 0.5804, 0.5864, 0.694], ["Tb", 0.5463, 0.0744, 0.3504], ["O", 0.4008, 0.6759, 0.2597], ["O", 0.5445, 0.2925, 0.6707], ["O", 0.7367, 0.7348, 0.8599], ["O", 0.2842, 0.5929, 0.5395], ["O", 0.7246, 0.2186, 0.4092], ["O", 0.7038, 0.3079, 0.8626], ["O", 0.4497, 0.0377, 0.6488], ["Tb", 0.5317, 0.6195, 0.8329], ["O", 0.1098, 0.1129, 0.4386], ["O", 0.6261, 0.5032, 0.5553], ["O", 0.1201, 0.1263, 0.8318], ["Hf", 0.2808, 0.884, 0.6996], ["O", 0.2285, 0.0706, 0.5423], ["O", 0.8468, 0.6507, 0.7554], ["O", 0.3816, 0.4298, 0.8722], ["Tb", 0.1635, 0.2723, 0.371], ["O", 0.1164, 0.6206, 0.4776], ["O", 0.8109, 0.5895, 0.653], ["O", 0.2574, 0.1613, 0.3228], ["Tb", 0.5605, 0.8162, 0.4474], ["O", 0.0926, 0.7721, 0.6604], ["O", 0.5479, 0.3997, 0.4156], ["Tb", 0.4919, 0.2192, 0.8102], ["Hf", 0.9783, 0.5922, 0.7078], ["O", 0.1469, 0.7235, 0.7644], ["O", 0.2925, 0.5035, 0.6582], ["Tb", 0.8574, 0.0622, 0.6154], ["O", 0.9501, 0.9335, 0.7513], ["O", 0.7029, 0.0498, 0.5589], ["O", 0.5317, 0.745, 0.6227], ["O", 0.5367, 0.6423, 0.4989], ["Hf", 0.2244, 0.5335, 0.4507], ["Hf", 0.1558, 0.5664, 0.8147], ["O", 0.6173, 0.1447, 0.7624], ["Hf", 0.5044, 0.6506, 0.3247], ["O", 0.2726, 0.0003, 0.7691], ["Tb", 0.0515, 0.8856, 0.587], ["Hf", 0.3209, 0.9862, 0.4857], ["Hf", 0.7949, 0.5019, 0.5719], ["O", 0.2667, 0.8589, 0.5566], ["O", 0.5148, 0.2167, 0.3013], ["O", 0.9263, 0.9144, 0.3617], ["O", 0.269, 0.7221, 0.8732], ["Tb", 0.1344, 0.9332, 0.3591], ["O", 0.9609, 0.1684, 0.3342], ["Hf", 0.6534, 0.4672, 0.7153], ["O", 0.9721, 0.6983, 0.3701], ["O", 0.0668, 0.4054, 0.3931], ["Hf", 0.788, 0.7717, 0.7081], ["Tb", 0.2001, 0.8702, 0.8484], ["Hf", 0.2367, 0.3342, 0.8162], ["O", 0.8402, 0.7454, 0.4785], ["Hf", 0.1625, 0.2082, 0.5274], ["Hf", 0.49, 0.3641, 0.3327], ["O", 0.3402, 0.2602, 0.7665], ["O", 0.34, 0.9948, 0.3953], ["O", 0.7337, 0.1188, 0.303], ["O", 0.7371, 0.3086, 0.5888], ["O", 0.0231, 0.5097, 0.6286], ["O", 0.5694, 0.88, 0.3534], ["O", 0.8688, 0.8734, 0.6355], ["O", 0.3786, 0.6507, 0.4002], ["Hf", 0.9747, 0.6696, 0.4563], ["Hf", 0.0898, 0.3685, 0.6655], ["O", 0.1211, 0.247, 0.7225], ["Tb", 0.8276, 0.6037, 0.8532], ["O", 0.6368, 0.7949, 0.7486], ["O", 0.3059, 0.7418, 0.6479], ["O", 0.0863, 0.3717, 0.8411], ["Hf", 0.8793, 0.2895, 0.3509], ["Hf", 0.1625, 0.658, 0.5747], ["O", 0.0008, 0.8161, 0.8675], ["O", 0.533, 0.8336, 0.8523], ["Hf", 0.4243, 0.6792, 0.6991], ["O", 0.4737, 0.156, 0.5307], ["O", 0.6513, 0.688, 0.3916], ["Tb", 0.494, 0.9036, 0.5914], ["O", 0.6098, 0.5389, 0.2931], ["O", 0.7111, 0.8132, 0.2816], ["O", 0.3622, 0.442, 0.3342], ["O", 0.2346, 0.366, 0.4692], ["O", 0.7922, 0.3919, 0.7247], ["Hf", 0.3874, 0.1737, 0.6084], ["O", 0.6118, 0.457, 0.803], ["O", 0.6638, 0.0085, 0.679], ["O", 0.7777, 0.9772, 0.4312], ["Tb", 0.8664, 0.2989, 0.8018], ["Tb", 0.9088, 0.9472, 0.8471], ["O", 0.4208, 0.8429, 0.7447], ["Hf", 0.6489, 0.5701, 0.464], ["Tb", 0.6701, 0.1843, 0.5037], ["O", 0.2145, 0.0447, 0.6594], ["O", 0.7988, 0.0707, 0.8169], ["H", 0.3106, 0.1472, 0.2926], ["H", 0.786, 0.3731, 0.2691], ["H", 0.424, 0.7645, 0.2456], ["H", 0.0594, 0.8989, 0.2352], ["H", 0.3694, 0.7676, 0.8685], ["H", 0.5852, 0.876, 0.888], ["H", 0.7079, 0.2853, 0.904], ["H", 0.4306, 0.0724, 0.9169]]}, "structure_after_r2scan": {"lattice_angstrom": [[11.424, 0.0, 0.0], [-5.712, 9.894, 0.0], [0.0, 0.0, 22.252]], "sites_fractional": [["W", 0.229, 0.6865, 0.0746], ["Se", 0.8966, 0.354, 0.9992], ["Se", 0.8966, 0.3545, 0.1498], ["W", 0.3956, 0.0216, 0.0751], ["Se", 0.0633, 0.688, 0.9992], ["Se", 0.0624, 0.6861, 0.1497], ["W", 0.2288, 0.1878, 0.0755], ["Se", 0.8958, 0.8559, 0.9994], ["Se", 0.8927, 0.8534, 0.1488], ["W", 0.3955, 0.5205, 0.075], ["Se", 0.0633, 0.1879, 0.9994], ["Se", 0.0618, 0.1881, 0.1502], ["W", 0.5634, 0.8542, 0.0748], ["Se", 0.23, 0.5207, 0.999], ["Se", 0.2285, 0.5204, 0.15], ["W", 0.5623, 0.3545, 0.076], ["Se", 0.2267, 0.0202, 0.0005], ["Se", 0.2289, 0.0209, 0.1501], ["W", 0.728, 0.6877, 0.0736], ["Se", 0.3958, 0.353, 0.0007], ["Se", 0.3957, 0.3544, 0.1512], ["W", 0.8953, 0.0218, 0.0747], ["Se", 0.5603, 0.6864, 0.9989], ["Se", 0.5634, 0.6873, 0.1493], ["W", 0.7301, 0.1875, 0.075], ["Se", 0.3965, 0.8547, 0.0004], ["Se", 0.3959, 0.855, 0.1492], ["W", 0.8968, 0.5208, 0.0743], ["Se", 0.5631, 0.1891, 0.0015], ["Se", 0.5636, 0.1874, 0.1506], ["W", 0.061, 0.8531, 0.0749], ["Se", 0.7286, 0.5202, 0.9995], ["Se", 0.731, 0.5229, 0.1497], ["W", 0.063, 0.3546, 0.0743], ["Se", 0.7291, 0.0209, 0.9991], ["Se", 0.7292, 0.021, 0.1504], ["Hf", 0.1599, 0.0909, 0.7404], ["Hf", 0.7732, 0.9755, 0.3325], ["O", 0.9668, 0.668, 0.5557], ["O", 0.3199, 0.3042, 0.5844], ["O", 0.095, 0.877, 0.4624], ["O", 0.038, 0.8379, 0.2698], ["O", 0.388, 0.046, 0.8802], ["O", 0.8649, 0.227, 0.6792], ["O", 0.8346, 0.4148, 0.2987], ["Tb", 0.4221, 0.5299, 0.5734], ["O", 0.3156, 0.5444, 0.7794], ["O", 0.9638, 0.5225, 0.8371], ["O", 0.0445, 0.2527, 0.5876], ["Hf", 0.6722, 0.1995, 0.6732], ["O", 0.784, 0.4932, 0.4787], ["Hf", 0.919, 0.9424, 0.4527], ["O", 0.0473, 0.4625, 0.7378], ["O", 0.9686, 0.0201, 0.5378], ["O", 0.4741, 0.9459, 0.4872], ["Tb", 0.8153, 0.708, 0.3086], ["Hf", 0.6246, 0.9608, 0.768], ["O", 0.5765, 0.6006, 0.7202], ["Tb", 0.5386, 0.0741, 0.3474], ["O", 0.4063, 0.6849, 0.2567], ["O", 0.5358, 0.2951, 0.6703], ["O", 0.723, 0.721, 0.8647], ["O", 0.2848, 0.6106, 0.5365], ["O", 0.7144, 0.2137, 0.4078], ["O", 0.6994, 0.3041, 0.8652], ["O", 0.4454, 0.0359, 0.6467], ["Tb", 0.5267, 0.598, 0.8256], ["O", 0.1052, 0.1165, 0.4385], ["O", 0.609, 0.4997, 0.5534], ["O", 0.1116, 0.1155, 0.8301], ["Hf", 0.2744, 0.8796, 0.6985], ["O", 0.2228, 0.072, 0.5411], ["O", 0.8428, 0.6381, 0.7583], ["O", 0.37, 0.4206, 0.8733], ["Tb", 0.1544, 0.2756, 0.3712], ["O", 0.0992, 0.6134, 0.4789], ["O", 0.7899, 0.5888, 0.6535], ["O", 0.2522, 0.1647, 0.3205], ["Tb", 0.5553, 0.8209, 0.4463], ["O", 0.082, 0.7654, 0.6609], ["O", 0.5347, 0.3994, 0.4113], ["Tb", 0.4847, 0.2081, 0.813], ["Hf", 0.9721, 0.5864, 0.7094], ["O", 0.1467, 0.7197, 0.7633], ["O", 0.2723, 0.4912, 0.6536], ["Tb", 0.8469, 0.0545, 0.6151], ["O", 0.9753, 0.9172, 0.7492], ["O", 0.6943, 0.0305, 0.5528], ["O", 0.5197, 0.7241, 0.6272], ["O", 0.5279, 0.6425, 0.4943], ["Hf", 0.215, 0.5375, 0.4491], ["Hf", 0.1491, 0.5593, 0.8166], ["O", 0.6131, 0.1403, 0.7616], ["Hf", 0.4941, 0.6453, 0.3244], ["O", 0.28, 0.0011, 0.7688], ["Tb", 0.0487, 0.8849, 0.585], ["Hf", 0.3128, 0.9847, 0.4867], ["Hf", 0.7764, 0.4977, 0.5721], ["O", 0.249, 0.8558, 0.558], ["O", 0.5221, 0.2257, 0.2977], ["O", 0.9225, 0.9158, 0.3612], ["O", 0.2658, 0.7199, 0.873], ["Tb", 0.1285, 0.9324, 0.3584], ["O", 0.9551, 0.1712, 0.3323], ["Hf", 0.6446, 0.4655, 0.7192], ["O", 0.9659, 0.6989, 0.3711], ["O", 0.0572, 0.4068, 0.3924], ["Hf", 0.8045, 0.771, 0.7073], ["Tb", 0.1896, 0.8637, 0.8473], ["Hf", 0.2238, 0.3224, 0.8186], ["O", 0.8284, 0.7442, 0.4769], ["Hf", 0.1526, 0.2059, 0.5272], ["Hf", 0.477, 0.359, 0.3284], ["O", 0.338, 0.2611, 0.7676], ["O", 0.3355, 0.9998, 0.3969], ["O", 0.7287, 0.1208, 0.3008], ["O", 0.7253, 0.3036, 0.5881], ["O", 0.0119, 0.5041, 0.6292], ["O", 0.5654, 0.8808, 0.3513], ["O", 0.8713, 0.8758, 0.6345], ["O", 0.3697, 0.6514, 0.3982], ["Hf", 0.962, 0.6681, 0.4571], ["Hf", 0.071, 0.3563, 0.6661], ["O", 0.1104, 0.2359, 0.7202], ["Tb", 0.8202, 0.5937, 0.8582], ["O", 0.7186, 0.8538, 0.755], ["O", 0.2917, 0.733, 0.6469], ["O", 0.0761, 0.3641, 0.8417], ["Hf", 0.8677, 0.2893, 0.3488], ["Hf", 0.1476, 0.6545, 0.5748], ["O", 0.9894, 0.8073, 0.8689], ["O", 0.5273, 0.8182, 0.8438], ["Hf", 0.3957, 0.6573, 0.6978], ["O", 0.4669, 0.1558, 0.5296], ["O", 0.6464, 0.6893, 0.3886], ["Tb", 0.489, 0.8921, 0.5936], ["O", 0.5974, 0.5374, 0.2912], ["O", 0.7158, 0.82, 0.2782], ["O", 0.3503, 0.4418, 0.3311], ["O", 0.2266, 0.3735, 0.4731], ["O", 0.7821, 0.3897, 0.7232], ["Hf", 0.3819, 0.1729, 0.6074], ["O", 0.6076, 0.445, 0.8072], ["O", 0.6515, 0.0035, 0.6736], ["O", 0.7732, 0.9786, 0.4295], ["Tb", 0.8566, 0.2939, 0.8019], ["Tb", 0.8879, 0.9317, 0.8369], ["O", 0.4224, 0.8354, 0.7396], ["Hf", 0.6388, 0.5683, 0.4611], ["Tb", 0.6609, 0.1745, 0.5034], ["O", 0.2131, 0.0381, 0.6584], ["O", 0.7892, 0.0752, 0.821], ["H", 0.2579, 0.1552, 0.2776], ["H", 0.7447, 0.3672, 0.281], ["H", 0.4409, 0.7786, 0.2468], ["H", 0.0638, 0.8872, 0.2326], ["H", 0.3656, 0.7627, 0.8659], ["H", 0.5863, 0.8512, 0.8784], ["H", 0.7003, 0.2644, 0.9034], ["H", 0.4326, 0.0465, 0.9171]]}, "definitions": "The barrier for holes is the channel's valence edge less the insulator's, and that for electrons is the insulator's conduction edge less the channel's. By our own rule, the glass's valence edge passes over one filled level for every 20 anions, which in oxides usually puts it 0.2 to 0.7 eV under the highest, and with nitrogen can put it further. Its conduction edge passes over up to as many empty levels that are spread over fewer than ten atoms.", "run_times": ["r²SCAN and HSE06 on the channel in our DFT code, 2 runs (3 to 12 atoms): 24 to 45 s each on 16 vCPUs (AMD EPYC, Intel Xeon).", "melt, quench and vibrations of the glass with PET-MAD, 6 runs (98 atoms): 1,477 to 5,778 s each on 4 vCPUs (AMD EPYC).", "r²SCAN relaxation of the glass in our DFT code, 6 runs (98 atoms): 142 to 826 s each on 16 vCPUs (AMD EPYC, Intel Xeon).", "levels of the glass in our DFT code, once with HSE06 and twice with dielectric-dependent PBE0, 6 runs (98 atoms): 425 to 675 s each on 16 vCPUs (AMD EPYC).", "melt and quench of the film with PET-MAD, 16 runs (124 atoms): 1,790 to 3,581 s each on 4 vCPUs (AMD EPYC).", "relaxation of the sheet on the film with PET-MAD and D3, 16 runs (160 atoms): 363 to 1,003 s each on 4 vCPUs (AMD EPYC).", "r²SCAN+rVV10 relaxation of the stack in our DFT code, 16 runs (160 atoms): 100 to 178 s each on 16 vCPUs (AMD EPYC, Intel Xeon)."]}